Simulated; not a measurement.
{"formula": "KGdGeS4", "space_group": "P2_1", "property": "Mössbauer parameters", "of": {"nucleus": "155Gd"}, "method": {"name": "r²SCAN+rVV10", "program": "dft", "known_error": "In our tests its isomer shifts missed 17 measured ones by 0.02 mm/s on average, of a range of 0.7."}, "notes": ["The parameters are for atoms at rest. Velocities are for the γ ray of 86.5 keV. The coupling is eQVzz, for the ground level's tabulated quadrupole moment Q of +1270 mb (Stone, IAEA, INDC(NDS)-0833, 2021).", "The isomer shift is against a source in SmPd₃, from the density at the nucleus by a straight line that is fitted to the measured shifts of 17 sites. Thirteen of those sites are in closely related silicides, and none is in an oxide. In our tests on three metals, Vzz was 0.4 to 1.6 times the measured one.", "Spin–orbit coupling is left out, which can move the gradients at and beside Gd. In our tests it moved some heavy elements' by next to nothing, and Bi's in Bi₂Se₃ by over half.", "The gradients are those of the magnetic state, whose order, uneven filling of the orbitals or slight distortion can give a site a gradient or an asymmetry that the structure's symmetry forbids.", "The remaining notes are on the crystal's structure and ground state.", "The gap in r²SCAN+rVV10 is typically 20 to 30% too narrow, by our tests.", "r²SCAN+rVV10 can choose the wrong magnetic order, or give one to a crystal that really has none."], "caution": "The crystal's structure or ground state is in some doubt; see the notes after the results.", "structure": {"cell": {"a": 6.497, "b": 6.655, "c": 8.528, "beta": 107.82}, "sites": [["K", "2a", 0.2378, 0, 0.437], ["Gd", "2a", 0.2701, 0.0151, 0.9472], ["Ge", "2a", 0.2788, 0.4811, 0.1794], ["S", "2a", 0.0785, 0.4787, 0.3428], ["S", "2a", 0.0707, 0.4206, 0.9252], ["S", "2a", 0.4726, 0.7418, 0.7749], ["S", "2a", 0.4847, 0.7519, 0.2085]], "relaxed_in": "r²SCAN+rVV10", "starting_structure": "a calculated one from the Materials Project"}, "values": {"sites": {"Gd": {"isomer_shift_mm_per_s": 0.55, "quadrupole_coupling_mm_per_s": -3.45, "Vzz_1e21_V_per_m2": -7.85, "asymmetry": 0.65, "Vzz_axis": "at 38° to its shortest bond (to S)"}}}, "ground_state": {"method": "r²SCAN+rVV10", "program": "dft", "energy_above_hull_meV_per_atom": 0, "magnetic_order": "antiferromagnetic", "kind_of_order_is_decided_in_this_method": false}, "notes_on_the_results": {"notes": ["No hyperfine field is given, since in our tests at Eu and Gd its contact part was 3 to 8 times the whole measured field.", "The remaining notes are on the crystal's structure and ground state.", "The magnetic order is undecided, since the lowest states are too close to rank with confidence.", "The gap depends on the order: in r²SCAN+rVV10 and on the same k-points, another state, with a net moment of 7.0 μB per formula unit, has a gap that is 0.08 eV narrower."]}, "run_times": {"this_property": ["r²SCAN+rVV10 single point with electric field gradients (14 atoms, 120 k-points, spin-polarised): 85 s on 16 vCPUs (AMD EPYC)."]}}